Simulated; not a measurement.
{"material": "amorphous Sn₆₀Mg₂₉Zn₁₁ oxide", "family": "amorphous oxide semiconductors", "design": {"base": "Sn", "second": "Zn", "second_percent": 11, "third": "Mg", "third_percent": 29, "fourth": null, "fourth_percent": 0}, "nominal_atomic_percent": {"Mg": 11.15, "O": 61.54, "Sn": 23.08, "Zn": 4.23}, "method": "One cell of this glass, which learned potentials quenched from the melt and DFT then relaxed. One cell's values scatter about the glass's. Springs kept the hot anions from pairing. So fast a quench leaves more disorder than a real glass has, and the composition may really crystallise or unmix. VASP then calculated the cells in r²SCAN+rVV10 at one k-point, without spin. A cell counts as relaxed if no force is over 0.15 eV/Å. A learned potential proposes how the ions follow a strain or a field, and directions in which it slides are pinned. That can leave one cell's modulus a fifth too high. The moduli are Voigt's averages, an upper bound. Neighbours are counted within 1.32 times the cation's usual distance to its three nearest anions, and their means are over the cations. The mean bond length averages each kind of bond's median. The formation energy is from the elements' crystals and molecules, whose runs had their own cutoff and k-meshes, with no correction. The electrons' responses are plain r²SCAN's. ε∞ is from our DFT code, by perturbation theory on a 3×3×3 mesh, with the cells as VASP had relaxed them. The ions' part of κ is VASP's, with Born charges from a finite field at one k-point. The spectrum is VASP's, of independent electrons on a 3×3×3 mesh, with the empty bands raised by HSE06's shift. Tauc's line is fitted where α is 30,000 to 200,000 per cm, and no gap is given where it ends well below the cells' lowest transitions. The index is at 633 nm, from our DFT code's ε∞, with that spectrum's dispersion.", "check_against_measurements": {"summary": "Against measurements on dense films and bulk glasses of oxides and oxynitrides, this method's mean error, and its root-mean-square error in a change, were: density 1% low and 5% (45 cases); Young's modulus 18% low and 21% (29 cases); index 1% high and 3% (34 cases); dielectric constant κ 3% low and 37% (76 cases); Tauc gap 13% low and 23% (31 cases, and 1 with no value). Over amorphous materials of all sorts, they were 1% high and 2% for 50 bond lengths, and 1% high and 13% for 53 coordination numbers. No formation energy or thermal conductivity was compared. Those cases had ε∞ from VASP's finite field at one k-point, so the index and κ with our DFT code's ε∞ haven't been compared with measurements.", "properties": {"density": {"bar": "met", "least_change_taken_as_resolved": "12%"}, "Young's modulus": {"bar": "missed, with an error in a change of 21% (23% among films), against a bar of 11% and 64% for predicting no change", "least_change_taken_as_resolved": "26%"}, "refractive index": {"bar": "missed, with an error in a change of 4.1% among films, against a bar of 3.5% and 19% for predicting no change", "least_change_taken_as_resolved": "7%"}, "dielectric constant κ": {"bar": "missed, with an error in a change of 37% (45% among films), against a bar of 15% and 90% for predicting no change", "least_change_taken_as_resolved": "57%"}, "mean bond length": {"bar": "missed, with an error in a change of 2.7% among films, against a bar of 2% and 22% for predicting no change", "least_change_taken_as_resolved": "4%"}, "mean coordination number": {"bar": "missed, with an error in a change of 13% (15% among films), against a bar of 10% and 69% for predicting no change", "least_change_taken_as_resolved": "17%"}}}, "atoms_in_the_cell": {"Mg": 11, "O": 61, "Sn": 23, "Zn": 4}, "density_g_per_cm3": 5.792, "youngs_modulus_gpa": 130.01, "mean_coordination": 5.395, "mean_bond_length_angstrom": 2.051, "formation_energy_ev_per_atom": -1.986, "static_dielectric_constant": 14.879, "refractive_index": 2.052, "bulk_modulus_gpa": 107.9, "shear_modulus_gpa": 50.036, "electronic_dielectric_constant": 4.022, "hse06_gap_between_levels_at_gamma_ev": 2.525, "failures": [], "structure_from_the_learned_potential": {"cubic_cell_side_angstrom": 10.68, "positions_angstrom": {"Mg": [[10.075, 2.713, 3.197], [3.206, 6.292, 9.14], [7.254, 9.838, 0.839], [0.733, 6.912, 6.847], [1.129, 8.228, 9.901], [7.694, 0.974, 3.315], [10.429, 5.529, 9.203], [3.228, 4.411, 6.89], [3.434, 2.3, 8.851], [3.539, 5.088, 3.832], [8.017, 2.826, 5.635]], "O": [[3.689, 0.828, 4.555], [9.39, 6.586, 7.718], [7.963, 8.352, 10.491], [10.221, 6.659, 5.101], [6.279, 0.677, 6.716], [1.89, 7.524, 0.956], [7.095, 0.909, 10.454], [1.834, 6.117, 3.515], [7.719, 4.582, 1.126], [8.454, 2.336, 2.155], [3.959, 6.382, 7.342], [7.187, 6.154, 9.451], [0.825, 0.093, 6.962], [3.178, 2.675, 0.069], [9.405, 4.192, 5.709], [10.201, 9.087, 8.911], [7.414, 3.167, 9.165], [7.703, 10.061, 4.399], [3.336, 8.273, 9.656], [10.06, 6.491, 0.221], [1.07, 2.776, 4.377], [7.204, 5.12, 4.277], [5.143, 5.204, 2.56], [6.503, 2.321, 4.269], [6.428, 3.326, 6.782], [5.197, 9.541, 0.222], [3.619, 0.645, 1.908], [1.151, 10.192, 10.531], [1.943, 8.126, 5.651], [1.3, 6.6, 8.729], [10.338, 9.331, 4.75], [9.773, 1.173, 10.567], [1.195, 10.579, 3.073], [9.123, 1.101, 7.691], [5.096, 9.146, 5.014], [9.204, 1.543, 4.687], [10.579, 7.894, 2.589], [7.5, 7.63, 4.929], [3.704, 9.573, 7.204], [10.355, 4.675, 2.834], [1.537, 5.121, 6.335], [4.607, 0.836, 9.295], [6.171, 0.217, 2.258], [6.358, 8.773, 7.992], [7.894, 7.23, 2.378], [1.378, 1.976, 8.977], [3.478, 2.098, 6.94], [8.599, 9.265, 6.818], [5.624, 2.98, 1.073], [4.197, 3.929, 5.262], [3.132, 3.536, 2.691], [3.162, 8.695, 2.956], [1.806, 4.797, 0.554], [0.737, 2.006, 1.753], [6.785, 5.93, 6.93], [10.036, 3.799, 10.146], [5.455, 8.213, 2.294], [4.32, 4.211, 8.674], [4.288, 6.069, 0.156], [4.621, 6.574, 4.714], [8.935, 10.088, 2.078]], "Sn": [[8.494, 5.986, 5.855], [2.346, 1.765, 3.157], [8.343, 2.775, 0.215], [5.08, 2.121, 5.704], [6.767, 9.495, 6.063], [0.708, 6.071, 1.748], [6.201, 6.723, 3.428], [1.352, 8.537, 3.797], [0.507, 4.809, 4.707], [3.848, 7.849, 6.082], [5.138, 1.105, 0.582], [8.411, 8.171, 8.557], [4.624, 10.058, 3.237], [4.695, 9.547, 8.935], [9.761, 0.136, 5.967], [8.889, 8.585, 3.566], [0.042, 0.408, 8.891], [6.29, 4.65, 8.448], [4.021, 4.259, 1.026], [0.034, 0.049, 1.384], [3.866, 7.921, 0.97], [8.087, 6.419, 0.537], [1.111, 2.976, 0.011]], "Zn": [[6.735, 3.724, 2.722], [7.217, 1.35, 8.394], [5.712, 5.013, 5.617], [2.642, 0.426, 6.513]]}}, "structure_relaxed_by_dft": {"cubic_cell_side_angstrom": 10.668, "positions_angstrom": {"Mg": [[10.064, 2.705, 3.196], [3.209, 6.277, 9.126], [7.246, 9.823, 0.844], [0.726, 6.916, 6.836], [1.14, 8.223, 9.883], [7.689, 0.968, 3.31], [10.419, 5.514, 9.183], [3.206, 4.389, 6.883], [3.419, 2.29, 8.844], [3.536, 5.079, 3.816], [8.0, 2.826, 5.625]], "O": [[3.686, 0.821, 4.557], [9.385, 6.574, 7.706], [7.964, 8.35, 10.476], [10.202, 6.658, 5.082], [6.272, 0.682, 6.709], [1.89, 7.518, 0.952], [7.087, 0.905, 10.444], [1.839, 6.113, 3.505], [7.714, 4.579, 1.135], [8.447, 2.329, 2.154], [3.968, 6.357, 7.327], [7.187, 6.14, 9.447], [0.828, 0.115, 6.947], [3.177, 2.657, 0.075], [9.393, 4.181, 5.697], [10.202, 9.076, 8.899], [7.402, 3.166, 9.153], [7.693, 10.053, 4.399], [3.326, 8.263, 9.639], [10.052, 6.482, 0.213], [1.071, 2.769, 4.369], [7.186, 5.111, 4.286], [5.135, 5.203, 2.546], [6.496, 2.309, 4.264], [6.412, 3.338, 6.773], [5.199, 9.522, 0.22], [3.615, 0.634, 1.904], [1.165, 10.183, 10.519], [1.94, 8.125, 5.646], [1.306, 6.59, 8.717], [10.328, 9.321, 4.751], [9.752, 1.16, 10.551], [1.195, 10.562, 3.07], [9.103, 1.096, 7.688], [5.086, 9.139, 5.012], [9.192, 1.547, 4.676], [10.564, 7.887, 2.576], [7.482, 7.624, 4.928], [3.692, 9.562, 7.196], [10.343, 4.664, 2.824], [1.529, 5.126, 6.329], [4.606, 0.837, 9.282], [6.169, 0.222, 2.257], [6.343, 8.758, 7.983], [7.884, 7.222, 2.377], [1.367, 1.988, 8.966], [3.471, 2.1, 6.938], [8.59, 9.253, 6.815], [5.63, 2.977, 1.056], [4.184, 3.928, 5.254], [3.142, 3.521, 2.679], [3.16, 8.685, 2.954], [1.813, 4.795, 0.548], [0.739, 1.995, 1.752], [6.782, 5.943, 6.935], [10.023, 3.798, 10.155], [5.457, 8.203, 2.287], [4.299, 4.208, 8.693], [4.296, 6.073, 0.153], [4.609, 6.57, 4.701], [8.919, 10.07, 2.085]], "Sn": [[8.48, 5.975, 5.844], [2.347, 1.757, 3.152], [8.327, 2.773, 0.215], [5.071, 2.126, 5.698], [6.755, 9.486, 6.06], [0.708, 6.063, 1.743], [6.193, 6.711, 3.422], [1.347, 8.529, 3.788], [0.505, 4.801, 4.699], [3.843, 7.838, 6.077], [5.128, 1.103, 0.582], [8.409, 8.163, 8.545], [4.626, 10.044, 3.233], [4.689, 9.537, 8.923], [9.746, 0.142, 5.961], [8.879, 8.567, 3.573], [0.041, 0.412, 8.877], [6.274, 4.65, 8.442], [4.027, 4.254, 1.009], [0.027, 0.038, 1.379], [3.86, 7.915, 0.969], [8.083, 6.412, 0.54], [1.113, 2.975, 0.022]], "Zn": [[6.734, 3.716, 2.725], [7.195, 1.336, 8.399], [5.682, 5.033, 5.637], [2.644, 0.426, 6.472]]}}, "run_times": ["r²SCAN response to a field in our DFT code, 4 runs (99 to 101 atoms): 26 to 30 s each on one H100."]}